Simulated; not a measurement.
{"formula": "Eu2CuO4", "space_group": "I4/mmm", "property": "band gap and magnetic moments under pressure", "method": {"name": "r²SCAN, from cells of slightly less and more volume with the shape and atoms relaxed, at 0 K", "program": "dft", "known_error": "In our tests of r²SCAN on nine mostly stiff crystals without moments, the gap's dE/d ln V was on average 1.0 eV from the measured one and its dE/dP 7 meV per GPa, though a soft crystal's error per GPa can be many times that, and those tests say nothing of a magnet's slopes."}, "notes": ["The remaining notes are on the crystal's structure and ground state.", "r²SCAN puts Eu's filled 4f levels too high, which narrows the gap of a compound of divalent Eu or closes it, and its volume can be 5% too small. It also binds trivalent Eu too weakly, by about 0.6 eV for each Eu atom beyond its usual error, in our test against measurement.", "Beside the open 4f shell of trivalent Ce, Eu or Yb, the gap in r²SCAN usually opens at the 4f levels, and was 4 to 8 times too narrow in our tests on five oxides.", "r²SCAN can choose the wrong magnetic order, or give one to a crystal that really has none."], "caution": "The crystal's structure or ground state is in some doubt; see the notes after the results.", "structure": {"cell": {"a": 3.885, "c": 11.935}, "sites": [["Eu", "4e", 0, 0, 0.3515], ["Cu", "2a", 0, 0, 0], ["O", "4c", 0, 0.5, 0], ["O", "4d", 0, 0.5, 0.25]], "relaxed_in": "r²SCAN", "starting_structure": "a calculated one from the Materials Project"}, "values": {"gap_slope_with_pressure_meV_per_GPa": -11.9, "gap_slope_with_log_volume_eV": 1.73, "least_direct_gap_slope_with_log_volume_eV": 1.98, "log_moment_slope_with_log_volume": 0.08, "hydrostatic_bulk_modulus_GPa": 145}, "ground_state": {"method": "r²SCAN", "program": "dft", "energy_above_hull_meV_per_atom": 0, "band_gap_eV": 0.22, "magnetic_order": "antiferromagnetic"}, "notes_on_the_results": {"notes": ["With 1% less and more volume (steps of 0.01 in ln V), and the shape and atoms relaxed, in the same magnetic order, the pressure changes by +1.48 and −1.42 GPa, which is a bulk modulus of 145 GPa. Each 1% of volume changes a by 0.26% and c by 0.48%.", "The r²SCAN gap changes by −18 meV when squeezed and by +17 meV when stretched, so dE/d ln V is 1.73 eV and dE/dP is −11.9 meV per GPa.", "The least direct gap changes by −20 meV when squeezed and by +19 meV when stretched, so its dE/d ln V is 1.98 eV and its dE/dP is −13.6 meV per GPa.", "The integral of the spin density's size, which is 1.87 μB per atom, changes by −0.08% when squeezed and by +0.08% when stretched, so d ln m/d ln V is 0.08.", "The remaining notes are on the crystal's structure and ground state.", "Its Eu has a moment of about 6 μB, which marks it as trivalent, or nearly so. The real trivalent ion has no moment in its ground state, since its orbital moment, which is left out here, cancels its spin. r²SCAN also puts its one empty majority-spin 4f level at or just above the Fermi level, which closes any real gap or makes it far too narrow."]}, "run_times": {"this_property": ["r²SCAN relaxation in a fixed cell, 6 runs (14 atoms, 200 k-points, spin-polarised): from 13 s (1 step) to 18 s (2 steps) on 16 vCPUs (AMD EPYC), summing to 94 s.", "r²SCAN single point with band energies, 3 runs (14 atoms, 200 k-points, bands at 134 k-points, spin-polarised): 21 to 25 s each on 16 vCPUs (AMD EPYC), summing to 67 s.", "Together these used 43 vCPU-minutes."]}}